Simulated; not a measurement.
{"formula": "La12Ni6Zn", "space_group": "Im-3", "property": "plasma frequency and Fermi velocity", "method": {"name": "r²SCAN", "program": "The DFT code and BoltzTraP2 26.3.1", "known_error": "In our tests on 28 metals, its plasma frequencies missed the measured ones by 13% in the median and were mostly too high, most of all in the magnets Fe and FeSn, at 1.7 and 2.6 times the measured."}, "notes": ["BoltzTraP2 interpolated the bands from 1269 irreducible k-points. The sums over the Fermi surface are at 300 K, without spin–orbit coupling. The plasma frequency is Drude's, unscreened. All electrons are taken to have one mean free path λ, which isn't calculated. Correlations that make electrons heavier are left out."], "values": {"plasma_frequency_eV": 2.2, "rms_fermi_velocity_1e5_m_per_s": 2.41, "resistivity_times_mean_free_path_1e-16_ohm_m2": 26.4}, "structure": {"cell": {"a": 10.156}, "sites": [["La", "24g", 0, 0.1821, 0.3095], ["Ni", "12e", 0.1266, 0, 0.5], ["Zn", "2a", 0, 0, 0]], "relaxed_in": "r²SCAN", "starting_structure": "a calculated one from the Alexandria database"}, "ground_state": {"method": "r²SCAN", "program": "dft", "energy_above_hull_meV_per_atom": 0, "magnetic_order": "none"}, "notes_on_the_results": {"notes": ["On their own k-mesh, these sums have 0.87 states per eV and atom at the Fermi level."]}, "run_times": {"this_property": ["r²SCAN single point with band energies, 12 runs (19 atoms, 5×5×5 k-mesh): from 12 s (bands at 18 k-points) to 1.9 min (bands at 433 k-points) on 16 vCPUs (AMD EPYC), summing to 12 min.", "BoltzTraP2, band interpolation and Boltzmann transport, 6 runs (19 atoms): from 2 s (13 bands, 76 irreducible k-points) to 19 s (13 bands, 1,269 irreducible k-points) on 4 vCPUs (AMD EPYC), summing to 37 s.", "Together these used 3.3 vCPU-hours."]}}